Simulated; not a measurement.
{"formula": "Y3AuGa3Ge2", "space_group": "P-62m", "property": "Mössbauer parameters", "of": {"nucleus": "197Au"}, "method": {"name": "r²SCAN", "program": "dft", "known_error": "Those of linear gold(I) were 11 to 38% too small, and those of square-planar gold(III) up to 1.9 mm/s off, most of all where the measured one is near zero."}, "notes": ["Spin–orbit coupling is left out, which can move the gradients at and beside Au. In our tests it moved some heavy elements' by next to nothing, and Bi's in Bi₂Se₃ by over half.", "The line was fitted to shifts from −1.47 to +2.45 mm/s, so one outside that range may be further off."], "values": {"sites": {"Au": {"isomer_shift_mm_per_s": null, "quadrupole_splitting_mm_per_s": -0.88, "Vzz_1e21_V_per_m2": -8.31, "asymmetry": 0, "Vzz_axis": "along c"}}}, "structure": {"cell": {"a": 7.077, "c": 4.234}, "sites": [["Y", "3f", 0.4112, 0, 0], ["Au", "1a", 0, 0, 0], ["Ga", "3g", 0.7578, 0, 0.5], ["Ge", "2d", "1/3", "2/3", 0.5]], "relaxed_in": "r²SCAN", "starting_structure": "a calculated one from the Alexandria database"}, "ground_state": {"method": "r²SCAN", "program": "dft", "energy_above_hull_meV_per_atom": 67, "magnetic_order": "none"}, "notes_on_the_results": {"notes": ["The parameters are for atoms at rest. Velocities are for the γ ray of 77.3 keV. The splitting has the sign of eQVzz, for the ground level's tabulated quadrupole moment Q of +547 mb (Stone, IAEA, INDC(NDS)-0833, 2021).", "At Au the isomer shift comes out as +3.83 mm/s.", "By Löwdin's projections in the DFT code, Au's d orbitals hold 9.51 electrons, and dxy + dx²−y² − (dxz + dyz)/2 − dz² is +0.02, with z along the axis of Vzz. These counts move charge from anions to cations, so they compare only between sites with like neighbours, and to about 0.03 electron. A positive imbalance makes Vzz more positive, but uneven p orbitals, which aren't counted, often outweigh it.", "The isomer shift is against a source in Pt, from the density at the nucleus by a straight line that is fitted to the measured shifts of 12 sites. It misses those by nearly a fifth of their range, so the shift isn't given as a value."]}, "run_times": {"this_property": ["r²SCAN single point with electric field gradients (9 atoms, 2,736 k-points): 1.8 min on 4 vCPUs (Intel Xeon).", "r²SCAN single point with electric field gradients on a coarser k-mesh as a check (9 atoms, 1,215 k-points): 53 s on 4 vCPUs (Intel Xeon).", "r²SCAN single point (9 atoms, 588 k-points): 30 s on 4 vCPUs (AMD EPYC).", "Together these used 13 vCPU-minutes."]}}